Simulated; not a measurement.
{"formula": "Tl2AgBiF6", "space_group": "C2/m", "property": "Bader charges", "method": {"name": "r²SCAN, with Bader's analysis of the density", "program": "our DFT code", "known_error": "In our tests on over 100 crystals, our DFT code's and VASP's mean charges of an element differed by 0.01 e in the median, and by about 0.3 e at most, in perchlorates, where our DFT code's match a calculation with all the electrons."}, "notes": ["A Bader charge is not an oxidation state: in a salt it's usually smaller, and in an alloy it also counts how the atoms share the space.", "Our own script averages the atoms' charges, and gives any maximum of the density on a bond between two like atoms of a non-metal or metalloid to those atoms.", "The values leave out spin–orbit coupling.", "The remaining notes are on the crystal's structure and ground state.", "r²SCAN puts Cu's and Ag's filled d levels too high, so such a compound's gap is typically 1 to 2 eV too narrow, and can close.", "With spin–orbit coupling a gap in r²SCAN is usually too narrow, so it needn't be nearer the real one than the gap without."], "structure": {"cell": {"a": 11.284, "b": 6.268, "c": 6.726, "beta": 127.49}, "sites": [["Tl", "4i", 0.2593, 0, 0.7423], ["Ag", "2a", 0, 0, 0], ["Bi", "2d", 0, 0.5, 0.5], ["F", "4i", 0.2575, 0, 0.1596], ["F", "8j", 0.0618, 0.2498, 0.3331]], "relaxed_in": "r²SCAN", "starting_structure": "a calculated one from the Alexandria database"}, "values": {"mean_charges_e": {"Tl": 0.88, "Ag": 0.8, "Bi": 2.2, "F": -0.79}, "mean_basin_volumes_Å3": {"Tl": 29.5, "Ag": 19.3, "Bi": 17.1, "F": 15.5}}, "ground_state": {"method": "r²SCAN", "program": "our DFT code", "energy_above_hull_meV_per_atom": 61, "magnetic_order": "none"}, "run_times": {"this_property": ["Our DFT code, r²SCAN single point with Bader charges (10 atoms, 192 k-points): 28 s on 4 vCPUs (Intel Xeon)."]}}